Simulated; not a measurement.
{"series": "Defects on Sn's site in SnO2, at a charge of −2, as scatterers of heat", "what_changes": "the guest", "about": "These values are gathered from the members' own records, and the series may have further members that aren't given here. A pair of members is compared in the methods that have both. The methods disagree on it if two put it in opposite orders, each by more than any stated margin, and it's otherwise too close to tell if one is within that margin. Signs are counted likewise. A percentage is null where the mean size is within the margin. Agreement between methods doesn't show that they're right.", "quantities": [{"quantity": "the thermal resistivity that 1e20 defects per cm³ add at 300 K, in m K/kW", "methods_and_checks": ["Each value is from VASP's force constants in that method, our T-matrix for one defect, and phono3py's Boltzmann equation, with our own sum over the three lowest branches. HSE06 and PBEsol take part of their force constants from r²SCAN, so the three aren't independent. Scattering by free carriers is left out, and for dopants that give them the measured added resistivity is typically four times r²SCAN's. For other impurities r²SCAN's is typically off by a factor of 1.6, either way. Both missed our pass mark of 1.5. Defects nearly always lower the conductivity, so the tally of signs says little here."], "members": [{"member": "Be", "note": "In r²SCAN the guest has moved 0.8 Å off the site of the Sn that it replaces, so it isn't a plain substitution.", "r²SCAN": 14.6, "HSE06": 14.1, "PBEsol": 18.6}, {"member": "Mg", "r²SCAN": 5.41, "HSE06": 5.28, "PBEsol": 6.29}, {"member": "Ca", "r²SCAN": 5.27, "HSE06": 5.05, "PBEsol": 6.11}, {"member": "Zn", "r²SCAN": 4.25, "HSE06": 4.1, "PBEsol": 4.88}], "agreement": {"all methods": {"on_each_member's_sign": {"agree": 4, "disagree": 0}, "on_each_pair's_order": {"agree": 6, "disagree": 0}}, "HSE06 against r²SCAN": {"on_each_member's_sign": {"agree": 4, "disagree": 0}, "on_each_pair's_order": {"agree": 6, "disagree": 0}, "mean_difference": -0.25, "mean_absolute_difference_as_percent_of_the_mean_size": 3.4, "mean_absolute_difference_in_changes_between_members_as_percent_of_their_mean_size": 3.8}, "PBEsol against r²SCAN": {"on_each_member's_sign": {"agree": 4, "disagree": 0}, "on_each_pair's_order": {"agree": 6, "disagree": 0}, "mean_difference": 1.59, "mean_absolute_difference_as_percent_of_the_mean_size": 21.5, "mean_absolute_difference_in_changes_between_members_as_percent_of_their_mean_size": 32.5}}}, {"quantity": "the fall in the conductivity, as a mean over directions, at 300 K with 1e20 defects per cm³, in per cent", "methods_and_checks": ["Each value is from VASP's force constants in that method, our T-matrix for one defect, and phono3py's Boltzmann equation, with our own sum over the three lowest branches. HSE06 and PBEsol take part of their force constants from r²SCAN, so the three aren't independent. Scattering by free carriers is left out, and for dopants that give them the measured added resistivity is typically four times r²SCAN's. For other impurities r²SCAN's is typically off by a factor of 1.6, either way. Both missed our pass mark of 1.5. Defects nearly always lower the conductivity, so the tally of signs says little here."], "members": [{"member": "Be", "note": "In r²SCAN the guest has moved 0.8 Å off the site of the Sn that it replaces, so it isn't a plain substitution.", "r²SCAN": 40.9, "HSE06": 40.4, "PBEsol": 41.8}, {"member": "Mg", "r²SCAN": 20.4, "HSE06": 20.2, "PBEsol": 19.6}, {"member": "Ca", "r²SCAN": 20.0, "HSE06": 19.5, "PBEsol": 19.1}, {"member": "Zn", "r²SCAN": 16.8, "HSE06": 16.4, "PBEsol": 15.9}], "agreement": {"margin": 1.0, "all methods": {"on_each_member's_sign": {"agree": 4, "disagree": 0}, "on_each_pair's_order": {"agree": 5, "disagree": 0, "too_close_to_tell": 1}}, "HSE06 against r²SCAN": {"on_each_member's_sign": {"agree": 4, "disagree": 0}, "on_each_pair's_order": {"agree": 5, "disagree": 0, "too_close_to_tell": 1}, "mean_difference": -0.4, "mean_absolute_difference_as_percent_of_the_mean_size": 1.6, "mean_absolute_difference_in_changes_between_members_as_percent_of_their_mean_size": 1.4}, "PBEsol against r²SCAN": {"on_each_member's_sign": {"agree": 4, "disagree": 0}, "on_each_pair's_order": {"agree": 5, "disagree": 0, "too_close_to_tell": 1}, "mean_difference": -0.425, "mean_absolute_difference_as_percent_of_the_mean_size": 3.6, "mean_absolute_difference_in_changes_between_members_as_percent_of_their_mean_size": 7.6}}}, {"quantity": "the guest's mean stiffness against being moved alone, as a change in per cent from that of the atom that it replaces", "methods_and_checks": ["Each value is from VASP's force constants in that method, our T-matrix for one defect, and phono3py's Boltzmann equation, with our own sum over the three lowest branches. HSE06 and PBEsol take part of their force constants from r²SCAN, so the three aren't independent. Scattering by free carriers is left out, and for dopants that give them the measured added resistivity is typically four times r²SCAN's. For other impurities r²SCAN's is typically off by a factor of 1.6, either way. Both missed our pass mark of 1.5."], "members": [{"member": "Be", "note": "In r²SCAN the guest has moved 0.8 Å off the site of the Sn that it replaces, so it isn't a plain substitution.", "r²SCAN": -59.0, "HSE06": -56.0, "PBEsol": -60.0}, {"member": "Mg", "r²SCAN": -62.0, "HSE06": -63.0, "PBEsol": -60.0}, {"member": "Ca", "r²SCAN": -45.0, "HSE06": -47.0, "PBEsol": -46.0}, {"member": "Zn", "r²SCAN": -68.0, "HSE06": -68.0, "PBEsol": -67.0}], "agreement": {"margin": 2.0, "all methods": {"on_each_member's_sign": {"agree": 4, "disagree": 0}, "on_each_pair's_order": {"agree": 5, "disagree": 0, "too_close_to_tell": 1}}, "HSE06 against r²SCAN": {"on_each_member's_sign": {"agree": 4, "disagree": 0}, "on_each_pair's_order": {"agree": 6, "disagree": 0}, "mean_difference": 0.0, "mean_absolute_difference_as_percent_of_the_mean_size": 2.6, "mean_absolute_difference_in_changes_between_members_as_percent_of_their_mean_size": 22.2}, "PBEsol against r²SCAN": {"on_each_member's_sign": {"agree": 4, "disagree": 0}, "on_each_pair's_order": {"agree": 5, "disagree": 0, "too_close_to_tell": 1}, "mean_difference": 0.25, "mean_absolute_difference_as_percent_of_the_mean_size": 2.1, "mean_absolute_difference_in_changes_between_members_as_percent_of_their_mean_size": 15.3}}}]}